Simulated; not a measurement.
{"formula": "MgMnF5", "space_group": "P2_1/c", "property": "band gap", "method": {"name": "HSE06, without phonons or spin–orbit coupling", "program": "dft", "known_error": "In our tests on 44 magnetic insulators of 3d metals, HSE06 missed the measured gap, mostly an edge of absorption, by 0.7 eV on average, and was usually too wide."}, "notes": ["Excitations within a partly filled d shell can absorb light far below this gap.", "Coordinates of k are in the reciprocal axes of the conventional cell.", "The remaining notes are on the crystal's structure and ground state.", "r²SCAN+U can choose the wrong magnetic order, or give one to a crystal that really has none."], "structure": {"cell": {"a": 4.996, "b": 9.399, "c": 7.727, "beta": 110.07}, "sites": [["Mg", "4e", 0.0246, 0.013, 0.2187], ["Mn", "4e", 0.3886, 0.24, 0.6282], ["F", "4e", 0.0881, 0.1183, 0.6225], ["F", "4e", 0.1381, 0.1111, 0.0108], ["F", "4e", 0.3049, 0.16, 0.3583], ["F", "4e", 0.3084, 0.6388, 0.3479], ["F", "4e", 0.3664, 0.6027, 0.7492]], "relaxed_in": "r²SCAN+U (U = 1.7 eV on Mn)", "starting_structure": "a calculated one from the Materials Project"}, "values": {"band_gap_eV": 4.19, "gap_type": "indirect, but nearly direct", "valence_top_at": "zone-boundary point k = (0, 0.5, 0.5)", "conduction_bottom_at": "zone-boundary point k = (0.5, 0, 0)", "least_direct_gap_eV": 4.22, "least_direct_gap_at": "zone-boundary point k = (0.5, 0, −0.5)", "sizes_of_the_largest_moments_within_atomic_spheres_μB": {"Mn": 3.24}}, "ground_state": {"method": "r²SCAN+U", "program": "dft", "energy_above_hull_meV_per_atom": 35, "band_gap_eV": 2.34, "magnetic_order": "antiferromagnetic"}, "run_times": {"this_property": ["HSE06 single point with band energies (28 atoms, 24 k-points, bands at 4 k-points, spin-polarised): 52 s on 16 vCPUs (AMD EPYC)."]}}